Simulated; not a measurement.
{"formula": "Ac2NiOsO8", "space_group": "P-1", "property": "effective masses", "method": {"name": "r²SCAN+U without spin–orbit coupling or phonons, as the bare bands' conductivity masses, averaged over each edge's carriers at 300 K", "program": "The DFT code and BoltzTraP2 26.3.1", "known_error": "We have no test on magnets, whose masses depend strongly on the functional and the U."}, "notes": ["A carrier's mass is the harmonic mean over directions.", "The distance to the next band is the least at one k-point, among the states within 0.1 eV of the edge.", "Spin–orbit coupling on its heavy atoms can change the masses markedly.", "The moments are held in their order, which a real crystal may have lost at 300 K. Another order, even of nearly the same energy, can halve or double a heavy mass.", "These masses can depend strongly on the U, and with the same U two codes differed by a quarter in one of our tests. Real carriers in such a crystal may hop as small polarons, which are left out.", "The remaining notes are on the crystal's structure and ground state.", "In our tests on oxides of divalent Mn or Ni, the gap in r²SCAN with a U was mostly too narrow, by up to 1.8 eV.", "r²SCAN+U can choose the wrong magnetic order, or give one to a crystal that really has none."], "caution": "Some of these results are doubtful; see the notes after them.", "structure": {"cell": {"a": 4.38, "b": 5.393, "c": 7.198, "alpha": 83.55, "beta": 87.02, "gamma": 83.4}, "sites": [["Ni", "1a", 0, 0, 0], ["Ac", "2i", 0.3045, 0.4809, 0.7612], ["Os", "1b", 0, 0, 0.5], ["O", "2i", 0.1896, 0.0156, 0.7302], ["O", "2i", 0.2043, 0.6808, 0.0566], ["O", "2i", 0.2125, 0.2476, 0.3773], ["O", "2i", 0.2962, 0.7514, 0.4413]], "relaxed_in": "r²SCAN+U (U = 2.4 eV on Ni)", "starting_structure": "a calculated one from the Alexandria database"}, "values": {"electron_mass_mₑ": 1.6, "electron_masses_by_direction_mₑ": {"at 5° from a": 0.77, "at 10° from [01−1]": 2.9, "at 24° from b": 5.3}, "electron_density_of_states_mass_mₑ": 4.1, "effective_density_of_conduction_states_at_300_K_per_cm3": 2.1e+20, "distance_to_the_next_conduction_band_of_its_spin_eV": 0.01, "hole_mass_mₑ": 1.9, "hole_masses_by_direction_mₑ": {"at 7° from the normal to the ab plane": 1.0, "at 7° from [1−10]": 2.5, "at 11° from [110]": 4.7}, "hole_density_of_states_mass_mₑ": 2.1, "effective_density_of_valence_states_at_300_K_per_cm3": 7.7e+19, "distance_to_the_next_valence_band_of_its_spin_eV": 0.5}, "ground_state": {"method": "r²SCAN+U", "program": "dft", "energy_above_hull_meV_per_atom": 77, "magnetic_order": "antiferromagnetic"}, "notes_on_the_results": {"notes": ["The gap of these bands, 0.58 eV, is well under HSE06's, 1.13, but HSE06 can overstate the gaps of such compounds, so either may be the nearer.", "The real crystal may be a metal, without these band edges.", "The magnetic cell is twice as large as the crystal's primitive cell. That folds the bands, so the next band can be the same one, brought from another wavevector."]}, "run_times": {"this_property": ["r²SCAN+U single point with band energies, 6 runs (24 atoms, 150 k-points, spin-polarised): from 98 s (bands at 1 k-point) to 8.4 min (bands at 264 k-points) on 16 vCPUs (Intel Xeon), summing to 26 min.", "BoltzTraP2, band interpolation and Boltzmann transport (24 atoms, 10 bands, 592 irreducible k-points): 9 s on 4 vCPUs (AMD EPYC).", "Together these used 7.0 vCPU-hours."]}}